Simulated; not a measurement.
{"formula": "ZnInGaO4", "space_group": "Cmcm", "property": "core-level shift in X-ray photoemission", "of": {"line": "Zn 2p", "reference": "zinc, in space group 194"}, "method": {"name": "r²SCAN without spin–orbit coupling, with a core electron taken out of one atom in a supercell of 56 atoms, and the valence electrons relaxed (ΔSCF). Our own script subtracts the reference crystal's result", "program": "VASP 6.6.1, with our DFT code and pydefect 0.10.1 for a charged supercell's images", "known_error": "In our tests on 16 lines of oxides with a gap, 11 shifts were 0.4 to 1.5 eV above the measured ones, by 1.1 on average, and the others, which were Ti's and those of the narrow-gap Bi₂O₂Se, were up to 0.8 below them."}, "notes": ["The hole leaves the supercell charged. The screening part includes a correction of +0.57 eV for its periodic images, with the electrons' permittivity of 4.0 to 4.2 that our DFT code gives in r²SCAN.", "Counted from the valence band's top, as the known error's measurements of such crystals are too, a shift tells as much of that top as of the atom's charge. Counted from the Fermi level, as most spectra are, the line would lie higher by up to that top's real distance from the conduction band. The top is r²SCAN's, whose error differs between kinds of state, so a small shift between two crystals with unlike tops may be the functional's.", "A positive shift is a higher binding energy than the reference's. The initial-state part is from the level's depth in the ground state, and the screening part is positive where the hole is screened less well than in the reference. Satellites, vibrations and surfaces are left out.", "The level's depth is from the crystal's own cell, and the screening part from two runs of the supercell with the same settings, with the hole and without. There the hole's atom is a species of its own, and the others may have softer PAW files.", "The reference was calculated at its measured structure.", "The remaining notes are on the crystal's structure and ground state.", "The gap of an oxide of Zn, Cd, In or tetravalent Sn in r²SCAN is often half the real one."], "caution": "The crystal's structure or ground state is in some doubt; see the notes after the results.", "structure": {"cell": {"a": 5.797, "b": 8.96, "c": 6.419}, "sites": [["Zn", "4c", 0, 0.3383, 0.25], ["In", "4a", 0, 0, 0], ["Ga", "4c", 0, 0.6536, 0.25], ["O", "8f", 0, 0.2367, 0.5119], ["O", "8g", 0.2389, 0.5086, 0.25]], "relaxed_in": "r²SCAN", "starting_structure": "a calculated one from the Alexandria database"}, "values": {"binding_energy_from_the_valence_band_top_eV": 1020.01, "binding_energy_shift_eV": -1.79, "initial_state_part_eV": -3.87, "screening_part_eV": 2.07, "counted_from": "the valence band's top", "reference_counted_from": "the Fermi level"}, "ground_state": {"method": "r²SCAN", "program": "our DFT code", "energy_above_hull_meV_per_atom": 62, "magnetic_order": "none"}, "notes_on_the_results": {"notes": ["The remaining notes are on the crystal's structure and ground state.", "Another structure of this formula, one from the Materials Project in space group R3m, lies 40 meV per atom below the crystal."]}, "run_times": {"this_property": ["Our DFT code, r²SCAN DFPT permittivity and Born charges with their ground state (14 atoms, 128 k-points, further k-points of its own for the field's response): 38 s on 16 vCPUs (AMD EPYC).", "pydefect, image-charge correction: 2 s on 4 vCPUs (AMD EPYC).", "Its runs, timed or not, include those on its reference."]}}